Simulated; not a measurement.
{"formula": "Rb3Ti3O(PO4)3(P2O7)", "space_group": "Pca2_1", "property": "the band gap in LAK, TASK, mTASK or HLE17, semilocal stand-ins for a hybrid", "method": {"name": "a meta-GGA made for gaps, starting from the crystal as relaxed in r²SCAN", "program": "VASP 6.6.1", "settings": {"functional": "mTASK"}, "run_in": "mTASK", "in_general": "Each meta-GGA is self-consistent on the ground state's structure and magnetic order, without spin–orbit coupling. Against measured gaps, our mean signed errors for s–p semiconductors and for insulators over 4.5 eV were: TASK +0.1 and −0.5 eV, mTASK +0.4 and +0.5, LAK −0.2 and −2.4, HLE17 −0.3 and −1.7, and r²SCAN −0.6 and −2.5. All were low for oxides with empty d shells, and TASK averaged −0.7 in oxides and fluorides. VASP gives the levels, and our own scripts find the band edges. Any check in GPAW calls Libxc through a wrapper of our own for LAK and HLE17, and makes some of its PAW files afresh."}, "values": {"band_gap_in_mTASK_in_eV": 3.64, "excess_of_the_least_direct_gap_over_the_band_gap_in_mTASK_in_eV": 0.03}, "structure": {"cell": {"a": 18.358, "b": 6.316, "c": 14.847}, "sites": [["Rb", "4a", 0.1486, 0.1321, 0], ["Rb", "4a", 0.1534, 0.1291, 0.5536], ["Rb", "4a", 0.176, 0.1513, 0.2785], ["Ti", "4a", 0.0444, 0.7439, 0.1528], ["Ti", "4a", 0.0514, 0.7441, 0.3897], ["Ti", "4a", 0.1476, 0.7524, 0.7811], ["P", "4a", 0.0025, 0.2457, 0.4204], ["P", "4a", 0.0101, 0.755, 0.6236], ["P", "4a", 0.1024, 0.2547, 0.7775], ["P", "4a", 0.2225, 0.641, 0.1284], ["P", "4a", 0.2269, 0.6437, 0.4373], ["O", "4a", 0.0164, 0.7587, 0.0198], ["O", "4a", 0.0285, 0.759, 0.5236], ["O", "4a", 0.0358, 0.4407, 0.1469], ["O", "4a", 0.0393, 0.0562, 0.1481], ["O", "4a", 0.0487, 0.4408, 0.3974], ["O", "4a", 0.0509, 0.0558, 0.3958], ["O", "4a", 0.0537, 0.2527, 0.8612], ["O", "4a", 0.0593, 0.2512, 0.6895], ["O", "4a", 0.067, 0.7594, 0.8627], ["O", "4a", 0.0705, 0.7481, 0.2696], ["O", "4a", 0.0818, 0.762, 0.6781], ["O", "4a", 0.1477, 0.7469, 0.117], ["O", "4a", 0.1509, 0.4527, 0.7795], ["O", "4a", 0.1546, 0.0645, 0.7805], ["O", "4a", 0.1556, 0.755, 0.4124], ["O", "4a", 0.2112, 0.7593, 0.8881], ["O", "4a", 0.2219, 0.4058, 0.1316], ["O", "4a", 0.2277, 0.4089, 0.4316], ["O", "4a", 0.2341, 0.7237, 0.5405], ["O", "4a", 0.2358, 0.7554, 0.7039]], "relaxed_in": "r²SCAN", "starting_structure": "a measured one from the Crystallography Open Database"}, "notes_on_the_results": {"notes": ["Band gap in mTASK, by VASP, on the structure that r²SCAN gave: 3.64 eV, indirect, from Γ to a point near k = (0, 0.33, 0). The least direct gap is 3.67 eV, at Γ. Here k is in the reciprocal axes of the conventional cell.", "Band gap in r²SCAN itself, by our DFT code in the ground state: 3.07 eV, indirect, from Γ to a point near k = (0, 0.33, 0)."]}, "run_times": {"this_calculation": ["VASP, mTASK ground state and band-edge search (124 atoms, 6 k-points): 3.2 h on 60 vCPUs (AMD EPYC)."]}}